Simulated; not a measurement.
{"formula": "CaY2SnO6", "space_group": "R-3", "property": "Mössbauer parameters", "of": {"nucleus": "119Sn"}, "method": {"name": "r²SCAN", "program": "dft", "known_error": "In our tests its isomer shifts missed 27 measured ones by 0.12 mm/s on average, and its splittings were typically a quarter off, and too large for tin(II)."}, "notes": ["The parameters are for atoms at rest. Velocities are for the γ ray of 23.87 keV. The splitting has the sign of eQVzz, for the excited level's tabulated quadrupole moment Q of −132 mb (Stone, IAEA, INDC(NDS)-0833, 2021).", "The isomer shift is against CaSnO₃ or SnO₂, from the density at the nucleus by a straight line that is fitted to the measured shifts of 27 sites. How well it ranks similar crystals hasn't been tested.", "Spin–orbit coupling is left out, which can move the gradients at and beside Sn. In our tests it moved some heavy elements' by next to nothing, and Bi's in Bi₂Se₃ by over half.", "The remaining notes are on the crystal's structure and ground state.", "The gap in r²SCAN is typically 20 to 30% too narrow, by our tests."], "structure": {"cell": {"a": 5.802, "c": 14.476}, "sites": [["Ca", "3a", 0, 0, 0], ["Y", "6c", 0, 0, 0.286], ["Sn", "3b", 0, 0, 0.5], ["O", "18f", 0.0155, 0.2871, 0.5892]], "relaxed_in": "r²SCAN", "starting_structure": "a calculated one from the Alexandria database"}, "values": {"sites": {"Sn": {"isomer_shift_mm_per_s": 0.11, "quadrupole_splitting_mm_per_s": 0.41, "Vzz_1e21_V_per_m2": -4.95, "asymmetry": 0, "Vzz_axis": "along c"}}}, "ground_state": {"method": "r²SCAN", "program": "dft", "energy_above_hull_meV_per_atom": 99, "magnetic_order": "none"}, "notes_on_the_results": {"notes": ["By Löwdin's projections, Sn's valence shell holds 0.80 s and 1.52 p electrons, of which the p orbital along the axis of Vzz holds 0.53 electrons, and the two across it 0.50 each on average. These counts move charge from anions to cations, so they compare only between sites with like neighbours, and to about 0.03 electron. In our tests an imbalance of under 0.2 electron followed the gradient poorly. In a few test crystals an s electron was worth about +3.6 mm/s of shift, and a p electron −0.4."]}, "run_times": {"this_property": ["r²SCAN single point with electric field gradients (10 atoms, 320 k-points): 7 s on 4 vCPUs (AMD EPYC).", "r²SCAN single point (10 atoms, 320 k-points): 12 s on 4 vCPUs (AMD EPYC).", "Together these used 76 vCPU-seconds."]}}